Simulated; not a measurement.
{"formula": "Rb2Li5B7O14", "space_group": "Ama2", "property": "elastic stiffness", "method": {"name": "r²SCAN, from the stresses under strains of about 1% with the atoms relaxed, at 0 K", "program": "dft", "known_error": "In our tests of r²SCAN on semiconductors and insulators without moments, the bulk modulus was typically 6% from the measured one (167 crystals), and the shear modulus 4%, mostly too high (57)."}, "notes": ["The constants are the independent ones, in Voigt's notation, with x along a and y in the plane of a and b.", "The first three moduli are a polycrystal's, as Hill's means of Reuss's and Voigt's bounds, and they give the sound speeds and the Debye temperature. The hydrostatic bulk modulus is a single crystal's, in the limit of zero pressure. The minimum conductivity is Cahill's estimate of what vibrations alone would carry in the same solid fully disordered, at high temperature, and isn't the crystal's.", "An elastically stable crystal can still have unstable vibrations.", "The remaining notes are on the crystal's structure and ground state.", "The gap in r²SCAN is typically 20 to 30% too narrow, by our tests."], "caution": "Some of these results are doubtful; see the notes after them.", "values": {"bulk_modulus_GPa": 42.6, "shear_modulus_GPa": 30.4, "young_modulus_GPa": 73.6, "poisson_ratio": 0.21, "elastically_stable": true, "elastic_constants_GPa": {"C11": 46.0, "C12": 10.7, "C13": 10.5, "C22": 130, "C23": 26.4, "C33": 181, "C44": 36.5, "C55": 45.5, "C66": 8.1}, "density_g_per_cm3": 2.75, "hydrostatic_bulk_modulus_GPa": 34.9, "bulk_modulus_bounds_GPa": [34.9, 50.2], "shear_modulus_bounds_GPa": [22.2, 38.6], "universal_anisotropy_index": 4.1, "bulk_over_shear_modulus": 1.4, "young_moduli_along_x_y_z_GPa": [44.7, 124, 174], "linear_compressibilities_along_x_y_z_per_TPa": [19.7, 5.35, 3.61], "longitudinal_sound_speed_km_per_s": 5.5, "transverse_sound_speed_km_per_s": 3.33, "mean_sound_speed_km_per_s": 3.68, "debye_temperature_K": 494, "minimum_lattice_thermal_conductivity_W_per_m_K": 1.4}, "structure": {"cell": {"a": 20.637, "b": 13.455, "c": 4.399}, "sites": [["Rb", "8c", 0.1551, 0.1939, 0], ["Li", "4b", 0.25, 0.3364, 0.5039], ["Li", "8c", 0.0113, 0.084, 0.9859], ["Li", "8c", 0.0629, 0.4842, 0.9825], ["B", "4b", 0.25, 0.098, 0.4981], ["B", "8c", 0.0066, 0.1996, 0.5084], ["B", "8c", 0.1262, 0.4308, 0.5104], ["B", "8c", 0.1895, 0.4363, 0.0066], ["O", "4b", 0.25, 0.1974, 0.4957], ["O", "4b", 0.25, 0.3914, 0.9079], ["O", "8c", 0.0078, 0.2181, 0.8258], ["O", "8c", 0.0186, 0.1091, 0.4115], ["O", "8c", 0.072, 0.4784, 0.4198], ["O", "8c", 0.1334, 0.4049, 0.8172], ["O", "8c", 0.1758, 0.4013, 0.321], ["O", "8c", 0.1919, 0.0457, 0.4987]], "relaxed_in": "r²SCAN", "starting_structure": "a measured one from the Crystallography Open Database"}, "ground_state": {"method": "r²SCAN", "program": "dft", "energy_above_hull_meV_per_atom": 0, "magnetic_order": "none"}, "notes_on_the_results": {"notes": ["The crystal is so anisotropic that its polycrystal's moduli are only a rough guide."]}, "run_times": {"this_property": ["r²SCAN relaxation in a fixed cell for the elastic constants, 7 runs (56 atoms, 40 k-points): from 26 s (3 steps) to 90 s (7 steps) on 16 vCPUs (AMD EPYC), summing to 8.6 min."]}}